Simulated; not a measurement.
{"formula": "Ni3Rh2Se8", "space_group": "C2/m", "property": "band gap", "method": {"name": "HSE06, without phonons or spin–orbit coupling", "program": "dft", "known_error": "In our tests HSE06 left no gap in two magnets that are measured to have one of about 1 eV or more."}, "notes": ["The calculation keeps the crystal's symmetry, so it could miss a gap that needs orbitals or charges to order, or atoms to pair.", "The remaining notes are on the crystal's structure and ground state.", "Without a U, r²SCAN can turn an insulating sulfide or selenide with moments into a metal, as r²SCAN did GaV₄S₈ in our tests, though most such metals had no gap in HSE06 either.", "r²SCAN can give a metal moments that are too large, or that the real one lacks, and can choose the wrong order."], "values": {"band_gap_eV": 0.0, "sizes_of_the_largest_moments_within_atomic_spheres_μB": {"Ni": 1.19}}, "structure": {"cell": {"a": 10.714, "b": 7.26, "c": 6.181, "beta": 89.74}, "sites": [["Ni", "2a", 0, 0, 0], ["Ni", "4h", 0, 0.2491, 0.5], ["Rh", "4i", 0.2737, 0, 0.9654], ["Se", "4i", 0.1158, 0, 0.3293], ["Se", "4i", 0.3747, 0, 0.6194], ["Se", "8j", 0.1254, 0.2399, 0.8411]], "relaxed_in": "r²SCAN", "starting_structure": "a calculated one from the Alexandria database"}, "ground_state": {"method": "r²SCAN", "program": "dft", "energy_above_hull_meV_per_atom": 87, "band_gap_eV": 0.0, "magnetic_order": "antiferromagnetic"}, "run_times": {"this_property": ["HSE06 single point with band energies, 2 runs (26 atoms, 36 k-points, bands at 8 k-points, spin-polarised): 3.2 to 3.5 min each on 32 vCPUs (Intel Xeon).", "PBEsol+U single point, 2 runs (26 atoms, 9 k-points, spin-polarised): 23 to 24 s each on 4 vCPUs (Intel Xeon).", "PBEsol+U search for the lowest filling of the orbitals (26 atoms, 9 k-points, spin-polarised, light settings): 83 s on 4 vCPUs (Intel Xeon).", "Together these used 3.7 vCPU-hours."]}}